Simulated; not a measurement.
{"formula": "V6GaAs", "space_group": "Pm-3", "property": "optical response and colour of a metal", "method": {"name": "r²SCAN", "program": "dft", "known_error": "In our tests on 21 metals, its reflectance near 633 nm missed the measured one by 4 percentage points in the median, but by 19 to 28 in copper, TiN and AuAl₂, and in an earlier test by 38 in VN."}, "notes": ["The spectrum is that of independent particles, without local fields or spin–orbit coupling. The free electrons' damping isn't calculated, but taken as 0.1 eV. The transitions between bands are smeared by 0.1 eV, and their lifetimes, which would smooth peaks and dips, are left out.", "A reflectance is a flat surface's at normal incidence, and the colour is that of its mirror reflection in daylight. They and ε are means over polarisations. The film is free-standing and has that mean ε, and the sunlight is AM1.5G. The sphere is far smaller than the wavelength, and a value for a range is a mean over photon energy.", "These are the figures of the magnetic order that is given, and can change much with that order. The plasma energy and colour can be far off if the moments are false.", "The lowest plasmon is taken as the first energy at which ε₁ rises through zero with an ε₂ under 2, or under 5 if that zero is sharp. The strongest peak of energy loss can lie far higher. Over 8 eV ε₁ often grazes zero, so the plasmon can be many eV wide, and another zero could have counted. Its energy hasn't been tested against measurement."], "caution": "The crystal's structure or ground state is in some doubt; see the notes after the results.", "values": {"unscreened_plasma_energy_of_free_electrons_eV": 3.4, "lowest_plasmon_eV": 20.63, "interband_onset_eV": null, "reflectance_percent": {"450 nm": 60, "550 nm": 59, "633 nm": 60, "650 nm": 60}, "permittivity_at_633_nm": {"ε1": 1.4, "ε2": 32}, "interband_ε2": {"0.5 eV": 73, "0.75 eV": 46, "1 eV": 40, "1.25 eV": 42, "1.5 eV": 37, "2 eV": 32, "3 eV": 22, "5 eV": 9.8}, "colour_CIELAB": {"L*": 82, "a*": 1, "b*": 0, "C*": 1}, "sunlight_absorbed_by_an_opaque_piece_percent": 38, "daylight_through_a_10_nm_film_percent": 15, "absorption_of_a_small_sphere_in_water_um2_per_um3": {"400 to 700 nm": 10, "700 to 1350 nm": 3.6}, "mean_interband_ε2_from_800_to_2500_nm": 45}, "structure": {"cell": {"a": 4.732}, "sites": [["V", "6f", 0.2533, 0, 0.5], ["Ga", "1a", 0, 0, 0], ["As", "1b", 0.5, 0.5, 0.5]], "relaxed_in": "r²SCAN", "starting_structure": "a calculated one, made by putting other elements into a structure from the Materials Project or the Crystallography Open Database and relaxing it with the learned potential PET-OMat"}, "ground_state": {"method": "r²SCAN", "program": "dft", "energy_above_hull_meV_per_atom": 26, "magnetic_order": "ferromagnetic", "kind_of_order_is_decided_in_this_method": false}, "notes_on_the_results": {"notes": ["The mean ε₁ first rises through zero at 0.82 eV, but with an ε₂ of 46 that is too damped to count as a plasmon. The lowest zero that is sharp, or has little loss, is the plasmon at 20.63 eV.", "Up to 8 eV, the mean ε₂ of the transitions between bands has a local peak of 7.9 at 7.5 eV. It is already over 1 at 0.3 eV, the lowest energy that is looked at, so no onset is given. A clear window, in which it stays under 1 just above the plasmon, is looked for only where the plasmon lies under 5 eV.", "The absorption of a small sphere of it in water has no strong, clear peak between 0.5 and 5 eV, but rises to 53 μm² per μm³ by 5 eV. The sphere's plasmon needs ε₁ near −3.5 and a small ε₂.", "The remaining notes are on the crystal's structure and ground state.", "The magnetic order is undecided, since the lowest states are too close to rank with confidence. DFT often gives a metal weak moments that the real one lacks, so this one's may not be real."]}, "run_times": {"this_property": ["r²SCAN single point with independent-particle optics (8 atoms, 864 k-points, 120 bands, k·p interpolation between the k-points, spin-polarised): 89 s on 4 vCPUs (AMD EPYC)."]}}